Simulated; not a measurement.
{"formula": "NiN2Se2", "space_group": "C2/m", "property": "electric field gradients and quadrupole couplings", "method": {"name": "r²SCAN+rVV10", "program": "our DFT code", "known_error": "In our tests on 74 crystals, 83 quadrupole couplings of various elements lay typically 10% from the measured ones, and within 25% four times in five, though small ones can be far off."}, "notes": ["The gradients are for atoms at rest. Vzz is the tensor's principal value of largest size. A coupling is the size of eQVzz/h, for the isotope's tabulated quadrupole moment Q (Stone, IAEA, INDC(NDS)-0833, 2021).", "The gradient at Ni is less sure than the known error says. In our repeats of gradients over 0.3 × 10²¹ V/m² that passed our other checks, our DFT code's and VASP's sizes differed by over a quarter at 17 of 48 sites of Ni and 12 of 44 of Ir, against 4% of all others."], "caution": "The crystal's structure or ground state is in some doubt; see the notes after the results.", "structure": {"cell": {"a": 6.052, "b": 3.483, "c": 9.513, "beta": 96.34}, "sites": [["Ni", "2a", 0, 0, 0], ["N", "4i", 0.0442, 0, 0.4528], ["Se", "4i", 0.3559, 0, 0.1322]], "relaxed_in": "r²SCAN+rVV10", "starting_structure": "a calculated one from the Alexandria database"}, "values": {"sites": {"Ni": {"Vzz_1e21_V_per_m2": 1.32, "asymmetry": 0.08, "isotope": "61Ni", "quadrupole_coupling_size_MHz": 5.15, "highest_NQR_line_MHz": 2.58}, "N": {"Vzz_1e21_V_per_m2": -11.4, "asymmetry": 0.01, "Vzz_axis": "towards a neighbouring N", "isotope": "14N", "quadrupole_coupling_size_MHz": 5.65, "highest_NQR_line_MHz": 4.25}, "Se": {"Vzz_1e21_V_per_m2": -3.67, "asymmetry": 0.03}}}, "ground_state": {"method": "r²SCAN+rVV10", "program": "our DFT code", "energy_above_hull_meV_per_atom": 43, "magnetic_order": "none"}, "notes_on_the_results": {"notes": ["By Löwdin's projections, N's p orbital along the axis of Vzz holds 1.36 electrons, and the two across it 0.99 each on average. These counts move charge from anions to cations, so they compare only between sites with like neighbours, and to about 0.03 electron. In our tests such counts followed large changes of a gradient, but not always those of about 10%.", "The remaining notes are on the crystal's structure and ground state.", "In r²SCAN+rVV10, a gap as narrow as this crystal's is often half the real one, or less."]}, "run_times": {"this_property": ["Our DFT code, r²SCAN+rVV10 single point with electric field gradients (5 atoms, 432 k-points): 13 s on 4 vCPUs (AMD EPYC).", "Our DFT code, r²SCAN+rVV10 single point (5 atoms, 432 k-points): 15 s on 4 vCPUs (AMD EPYC).", "Together these used 1.9 vCPU-minutes."]}}